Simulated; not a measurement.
{"formula": "BaSn2S5", "space_group": "Pccn", "property": "relaxed structure and ground state", "method": {"name": "MS2", "program": "VASP 6.6.1", "in_general": "The crystal is relaxed with density functional theory in VASP, a plane-wave PAW code, using MS2, a meta-GGA functional, with spin. DFT starts from a learned potential's guess (PET-MAD or PET-OMat) where that lies near the starting structure, and from the starting structure too where the guess goes far. A few collinear magnetic orders are tried wherever a moment survives, and the relaxation keeps the starting symmetry unless such an order lowers it. All this is at 0 K, for perfectly ordered crystals, without zero-point energy, spin–orbit coupling, a Hubbard U or long-range dispersion forces. VASP gives the energies, forces and stresses, and our own optimiser moves the atoms and the cell, with the stress corrected for the finite cutoff. In our tests, runs on one structure settled in states up to 0.17 eV per atom apart, and volumes were up to 8% too small."}, "structure": {"cell": {"a": 6.691, "b": 10.732, "c": 11.53}, "sites": [["Ba", "4c", 0.25, 0.25, 0.1987], ["Sn", "8e", 0.2463, 0.559, 0.4729], ["S", "4d", 0.25, 0.75, 0.3487], ["S", "8e", 0.0494, 0.5271, 0.6481], ["S", "8e", 0.0704, 0.1341, 0.4359]], "relaxed_in": "MS2", "starting_structure": "a measured one from the Crystallography Open Database", "before_relaxation": {"space_group": "Pccn", "cell": {"a": 6.674, "b": 10.607, "c": 11.394}, "sites": [["Ba", "4c", 0.25, 0.25, 0.198], ["Sn", "8e", 0.2465, 0.5596, 0.4728], ["S", "4d", 0.25, 0.75, 0.3455], ["S", "8e", 0.0501, 0.5292, 0.6492], ["S", "8e", 0.0702, 0.1349, 0.4349]]}}, "values": {"volume_Å3_per_atom": 25.87, "density_g_per_cm3": 4.29, "formation_energy_eV_per_atom": -0.976, "band_gap_eV": 2.06, "least_direct_gap_eV": 2.11, "magnetic_order": "none"}, "measured": ["Measured at an unlisted temperature: a = 6.674 Å, b = 10.607 Å and c = 11.394 Å (Luo et al., Inorganic Chemistry, 2012; COD 4331672). The relaxed volume is 2.6% larger. In the measured cell, the relaxed fractional coordinates put every atom within 0.04 Å of its measured place."], "notes_on_the_results": {"notes": ["Relaxed BaSn₂S₅: space group Pccn, 32 atoms in the primitive cell, 25.87 Å³ per atom, 4.29 g/cm³", "Neighbours: Ba has 10 S at 3.24 to 3.59 Å. Sn has 5 S at 2.44 to 2.59 Å [SnS₅ trigonal bipyramid]. S1 has 2 Sn at 2.50 Å (110° apart) and 2 Ba at 3.39 Å. S2 has 2 Sn at 2.44 and 2.59 Å (91° apart) and 2 Ba at 3.31 and 3.59 Å. S3 has 2 Sn at 2.45 and 2.54 Å (95° apart) and 2 Ba at 3.24 and 3.49 Å. The shortest Sn–Sn distance is 3.59 Å.", "Formation energy: −0.976 eV per atom, from bcc Ba (space group Im-3m), white Sn (space group I4_1/amd; MS2 puts this form 43 meV per atom lower than grey Sn) and orthorhombic S₈ (space group Fddd).", "Magnetism: no moments survive from a start with parallel spins.", "Band gap (MS2): 2.06 eV, indirect, from a point near k = (0, 0, 0.36) to Γ. At their nearest, the two edges' k-points lie 0.19 Å⁻¹ apart. The least direct gap is 2.11 eV, at Γ. Here k is in the reciprocal axes of the conventional cell."]}, "run_times": {"this_calculation": ["The learned potential PET-MAD, first guess at the structure, which DFT may not use (32 atoms): 12 s on 4 vCPUs (AMD EPYC).", "VASP, MS2 single point, 2 runs (32 atoms): 11 min (8 k-points, spin-polarised, light settings) and 11 min (24 k-points) on 16 vCPUs.", "The learned potential PET-OMat, finite-difference Hessian to precondition DFT's relaxation (32 atoms): 22 s on 4 vCPUs (AMD EPYC).", "VASP, MS2 relaxation (32 atoms, 8 k-points, 3 steps): 16 min on 16 vCPUs (AMD EPYC).", "VASP, MS2 single point with band energies (32 atoms, 12 k-points, bands at 82 k-points): 79 min on 16 vCPUs (Intel Xeon).", "Together these used 31 vCPU-hours."]}}